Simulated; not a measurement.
{"formula": "In4GaBi2", "space_group": "Cmmm", "property": "optical response and colour of a metal", "method": {"name": "r²SCAN+rVV10", "program": "dft", "known_error": "In our tests on 21 metals, its reflectance near 633 nm missed the measured one by 4 percentage points in the median, but by 19 to 28 in copper, TiN and AuAl₂, and in an earlier test by 38 in VN."}, "notes": ["The spectrum is that of independent particles, without local fields or spin–orbit coupling. The free electrons' damping isn't calculated, but taken as 0.1 eV. The transitions between bands are smeared by 0.1 eV, and their lifetimes, which would smooth peaks and dips, are left out.", "A reflectance is a flat surface's at normal incidence, and the colour is that of its mirror reflection in daylight. They and ε are means over polarisations. The film is free-standing and has that mean ε, and the sunlight is AM1.5G. The sphere is far smaller than the wavelength, and a value for a range is a mean over photon energy. The dip is the lowest clear local minimum from 390 to 750 nm, and its place is only rough.", "The lowest plasmon is taken as the first energy at which ε₁ rises through zero with an ε₂ under 2, or under 5 if that zero is sharp. The strongest peak of energy loss can lie far higher. Over 8 eV ε₁ often grazes zero, so the plasmon can be many eV wide, and another zero could have counted. Its energy hasn't been tested against measurement."], "structure": {"cell": {"a": 8.967, "b": 9.955, "c": 4.334}, "sites": [["In", "4e", 0.25, 0.25, 0], ["In", "4j", 0, 0.2397, 0.5], ["Ga", "2a", 0, 0, 0], ["Bi", "4h", 0.2729, 0, 0.5]], "relaxed_in": "r²SCAN+rVV10", "starting_structure": "a calculated one from the Alexandria database"}, "values": {"unscreened_plasma_energy_of_free_electrons_eV": 7.22, "least_unscreened_plasma_energy_over_polarisations_eV": 6.55, "polarisation_of_plasmon_and_onset": "along b", "lowest_plasmon_eV": 11.48, "interband_onset_eV": null, "reflectance_percent": {"450 nm": 73, "550 nm": 76, "633 nm": 78, "650 nm": 79}, "permittivity_at_633_nm": {"ε1": -25, "ε2": 21}, "dip_in_reflectance": {"wavelength_nm": 460, "reflectance_percent": 73}, "interband_ε2": {"0.5 eV": 141, "0.75 eV": 64, "1 eV": 52, "1.25 eV": 46, "1.5 eV": 34, "2 eV": 20, "3 eV": 13, "5 eV": 2.5}, "plasmonic_quality_−ε1/ε2_at_633_nm": 1.2, "colour_CIELAB": {"L*": 90, "a*": 1, "b*": 3, "C*": 3}, "sunlight_absorbed_by_an_opaque_piece_percent": 19, "daylight_through_a_10_nm_film_percent": 17, "width_of_hyperbolic_range_eV": 0.0, "absorption_of_a_small_sphere_in_water_um2_per_um3": {"400 to 700 nm": 9.4, "700 to 1350 nm": 1.9}, "mean_interband_ε2_from_800_to_2500_nm": 59}, "ground_state": {"method": "r²SCAN+rVV10", "program": "dft", "energy_above_hull_meV_per_atom": 118, "magnetic_order": "none"}, "notes_on_the_results": {"notes": ["The free electrons' plasma energy is 7.22 eV (6.5 along a, 7.8 along b and 7.2 along c). The plasmon is given for light polarised along b, where the crystal conducts best. With the transitions between bands, the lowest plasmon lies at 11.48 eV, where that polarisation's ε₁ rises through zero and ε₂, with the free electrons' part, is 0.28.", "For light polarised along b, the ε₂ of the transitions between bands is already over 1 at 0.3 eV, the lowest energy that is looked at, so no onset is given. A clear window, in which it stays under 1 just above the plasmon, is looked for only where the plasmon lies under 5 eV.", "At 633 nm, by axis, ε is −20 + 23i along a, −38 + 24i along b and −18 + 16i along c. Depending on the polarisation, it reflects 75% along a, 85% along b and 76% along c, a contrast of 10 points.", "The absorption of a small sphere of it in water has no strong, clear peak between 0.5 and 5 eV, but rises to 72 μm² per μm³ by 5 eV. The sphere's plasmon needs ε₁ near −3.5 and a small ε₂."]}, "run_times": {"this_property": ["r²SCAN+rVV10 single point with independent-particle optics (7 atoms, 300 k-points, 150-point k-mesh for the optics, 103 bands, k·p interpolation between the k-points): 49 s on 4 vCPUs (AMD EPYC)."]}}